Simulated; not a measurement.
{"formula": "CaPdAuGe2", "space_group": "I-4m2", "property": "relaxed structure and formation energy", "method": {"name": "r²SCAN", "program": "dft", "known_error": "On alloys and other crystals with few anions or none in our tests, it missed measured formation enthalpies by 0.05 eV per atom and volumes by 1.5% on average. Its competing phases and elements may have used any of our builds. Put on one zero, their energies agreed within 0.13 meV per atom in nine of ten, but about one magnetic run in fifty ended in another state."}, "notes": ["A learned potential took the relaxation's first steps, and DFT finished it. No distortion of lower symmetry was looked for, except any that an order of spins or orbitals brings, so the crystal may be unstable against one.", "The values with spin–orbit coupling rest on a further run, with no atom moved. All the others leave it out.", "The hull is built from a list of measured and predicted phases of these elements, in the same method. Most of those were relaxed by a learned potential and then loosely by DFT, which in a few left the potential's cell as it was.", "In our tests the cohesive energies of 22 transition metals missed by 0.4 eV per atom on average, and a compound carries its elements' errors in proportion.", "The states at the Fermi level are averaged over about 0.1 eV.", "The formation energy is relative to fcc Ca, fcc Pd (ferromagnetic in r²SCAN, unlike the real metal; the moments lower that metal by about 10 meV per Pd atom), fcc Au and diamond Ge.", "Our list of phases has no other structure of this formula, so none was compared."], "structure": {"cell": {"a": 4.377, "c": 10.202}, "sites": [["Ca", "2a", 0, 0, 0], ["Pd", "2c", 0, 0.5, 0.25], ["Au", "2d", 0, 0.5, 0.75], ["Ge", "4e", 0, 0, 0.3792]], "relaxed_in": "r²SCAN", "before_relaxation": {"source": "a calculated one from the Alexandria database", "space_group": "I-4m2", "cell": {"a": 4.447, "c": 10.203}, "sites": [["Ca", "2a", 0, 0, 0], ["Pd", "2c", 0, 0.5, 0.25], ["Au", "2d", 0, 0.5, 0.75], ["Ge", "4e", 0, 0, 0.3778]]}}, "values": {"formation_energy_eV_per_atom": -0.588, "energy_above_hull_meV_per_atom": 52, "cohesive_energy_eV_per_atom": 4.06, "band_gap_eV": 0.0, "states_at_fermi_level_per_eV_per_atom": 0.41, "unenhanced_sommerfeld_coefficient_mJ_per_K2_per_mol_of_atoms": 0.97, "density_g_per_cm3": 8.3, "volume_Å3_per_atom": 19.54, "magnetic_order": "none", "formation_energy_with_spin_orbit_eV_per_atom": -0.596, "band_gap_with_spin_orbit_eV": 0.0, "states_at_fermi_level_with_spin_orbit_per_eV_per_atom": 0.42, "dimensions_of_bonding": 3, "is_polar": false, "nearest_neighbours_Å": {"Ge–Ge": 2.47, "Au–Ge": 2.55, "Pd–Ge": 2.55, "Ca–Ge": 3.33}, "neighbours": {"Ca": "8 Ge at 3.33 Å, 4 Pd at 3.36 Å and 4 Au at 3.36 Å [2 more Ge at 3.87 Å]", "Pd": "4 Ge at 2.55 Å, 4 Au at 3.09 Å and 4 Ca at 3.36 Å", "Au": "4 Ge at 2.55 Å, 4 Pd at 3.09 Å and 4 Ca at 3.36 Å", "Ge": "1 Ge at 2.47 Å, 2 Pd at 2.55 Å, 2 Au at 2.55 Å and 4 Ca at 3.33 Å [1 more Ca at 3.87 Å]"}, "lowest_mixture_of_other_formulas": [{"formula": "CaAuGe", "space_group": "Pnma", "share_of_atoms": 0.6, "formation_energy_eV_per_atom": -0.788, "structure_is_from": "the Materials Project"}, {"formula": "PdGe", "space_group": "Pnma", "share_of_atoms": 0.4, "formation_energy_eV_per_atom": -0.418, "structure_is_from": "the Materials Project"}], "energy_above_that_mixture_meV_per_atom": 52}, "notes_on_the_results": {"notes": ["No lower state came from starting with parallel or opposed spins."]}, "run_times": {"relaxation_and_ground_state": ["The learned potential PET-MAD, first guess at the structure, which DFT may not use (5 atoms): 19 s on 4 vCPUs (Intel Xeon).", "r²SCAN single point, 11 runs: from 8 s (5 atoms, 400 k-points, light settings) to 32 s (10 atoms, 216 k-points, spin-polarised, light settings) on 4 vCPUs (AMD EPYC), summing to 2.5 min.", "r²SCAN single point (10 atoms, 256 k-points, spin-polarised, light settings): 19 s on 16 vCPUs (AMD EPYC).", "r²SCAN relaxation, 2 runs (5 atoms, 5 steps): 15 s (400 k-points) and 20 s (864 k-points) on 4 vCPUs (AMD EPYC).", "r²SCAN single point with band energies (5 atoms, 512 k-points, bands at 199 k-points): 25 s on 4 vCPUs (AMD EPYC).", "r²SCAN single point with density of states (5 atoms, 243 k-points, 1,944-point k-mesh for the density of states): 16 s on 4 vCPUs (AMD EPYC).", "r²SCAN+SOC single point with density of states (5 atoms, 243 k-points, 1,944-point k-mesh for the density of states): 23 s on 16 vCPUs (AMD EPYC).", "Together these used 27 vCPU-minutes."]}}